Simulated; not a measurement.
{"formula": "LiTaO2F2", "space_group": "P2_1/c", "property": "spin–orbit splittings at the band edges", "method": {"name": "r²SCAN with spin–orbit coupling", "program": "dft", "known_error": "In our tests on 11 semiconductors with no atom heavier than tellurium, r²SCAN's split-off energies were typically 5% under the measured ones (in Carrier and Wei, arXiv:cond-mat/0403409), while its gaps are usually too narrow, and its spin splittings have had only one test against measurement (Sakano et al., arXiv:1205.3005)."}, "notes": ["The bands, and so the gap, were made self-consistent with spin–orbit coupling, with no atom moved.", "The crystal has an inversion, which with time reversal keeps every level twofold, so no band's spins are split.", "Coordinates of k are in the reciprocal axes of the conventional cell.", "The remaining notes are on the crystal's structure and ground state.", "In a wide-gap oxide of Ti, V, Nb, Ta, Mo or W, the gap in r²SCAN is typically 0 to 15% below the measured edge of absorption, by our tests."], "values": {"r²SCAN_gap_without_the_coupling_eV": 4.66, "r²SCAN_gap_with_the_coupling_eV": 4.61, "valence_top_at": "near k = (0.17, 0, −0.46)", "conduction_bottom_at": "near k = (0.5, 0.08, 0)", "valence_spin_splitting_meV": 0, "valence_spin_splitting_coefficient_α_eV_Å": 0, "conduction_spin_splitting_meV": 0, "conduction_spin_splitting_coefficient_α_eV_Å": 0}, "structure": {"cell": {"a": 7.539, "b": 5.056, "c": 7.286, "beta": 102.2}, "sites": [["Li", "4e", 0.146, 0.2302, 0.3408], ["Ta", "4e", 0.3308, 0.7366, 0.1774], ["O", "4e", 0.3004, 0.6131, 0.9294], ["O", "4e", 0.4465, 0.0739, 0.8001], ["F", "4e", 0.0906, 0.5693, 0.1923], ["F", "4e", 0.1889, 0.0634, 0.0844]], "relaxed_in": "r²SCAN", "starting_structure": "a guess, made by putting other elements into another crystal's structure, and relaxing or resizing it with learned potentials"}, "ground_state": {"method": "r²SCAN", "program": "dft", "energy_above_hull_meV_per_atom": 7, "magnetic_order": "none"}, "notes_on_the_results": {"notes": ["Without the coupling, the conduction edge at the zone-boundary point k = (0.5, 0, 0) has three levels within 141 meV. With it, the second pair of levels there lies 14 meV higher than the first, and the third 205 meV higher. The closest fit to one threefold level has a split-off energy of 172 meV, with the reverse of the coupling's sign in p orbitals. That doesn't count as a value, since the fit misses one of the levels by 35 meV.", "Without the coupling, the valence edge isn't a threefold level that lies clear of the other bands, so it gets no split-off energy."]}, "run_times": {"this_property": ["r²SCAN+SOC single point with band energies (24 atoms, 36 k-points, with a search for the band edges over many further k-points): 24 s on 16 vCPUs (Intel Xeon)."]}}